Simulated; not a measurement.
{"formula": "La2Zr2O7", "space_group": "Fd-3m", "property": "Seebeck coefficient against doping and temperature", "of": {"carriers": "electrons"}, "method": {"name": "Boltzmann equation at a constant relaxation time, on HSE06's bands with spin–orbit coupling, as our own script fitted them to its levels and r²SCAN's", "program": "The DFT code and BoltzTraP2 26.3.1", "known_error": "In our only tests with gaps over 1 eV in r²SCAN, on three oxides and TiCoSb, whose gaps reach 2.2 eV, it fell short of all 14 measured coefficients, typically by a third."}, "notes": ["BoltzTraP2 interpolated the bands from 37 k-points that symmetry leaves distinct, and misses further points near the edges by about 4 meV.", "Each mass is that of one parabolic band with as many electrons and the same conductivity or Seebeck coefficient.", "While one sign of carrier conducts, the coefficient depends on how the relaxation time changes with energy, and not on its length. The second set of values has scattering in proportion to the density of states, which in doped crystals missed measurements by more, nearly always falling short, and sometimes had the wrong sign.", "The highest power factor is sought among the dopings of 10¹⁷ to 10²¹ per cm³ that give the coefficient the carriers' own sign, and leave the Fermi level within 0.5 eV of the gap.", "Doping only moves the Fermi level in the static crystal's bands, which is crude at 10²¹ per cm³. Phonon drag and polarons are left out, and whether the crystal can be so doped or so heated isn't calculated.", "The remaining notes are on the crystal's structure and ground state.", "The gap in r²SCAN is typically 20 to 30% too narrow, by our tests."], "caution": "The crystal's structure or ground state is in some doubt; see the notes after the results.", "structure": {"origin_choice": 2, "cell": {"a": 10.814}, "sites": [["La", "16c", 0, 0, 0], ["Zr", "16d", 0.5, 0.5, 0.5], ["O", "8a", 0.125, 0.125, 0.125], ["O", "48f", 0.4184, 0.125, 0.125]], "relaxed_in": "r²SCAN", "starting_structure": "a measured one from the Crystallography Open Database"}, "values": {"net_doping_per_cm3": [1e+18, 1e+19, 1e+20, 1e+21], "seebeck_coefficient_microvolt_per_K": {"300 K": [-477, -282, -114, -31], "600 K": [-578, -381, -196, -71], "900 K": [-653, -455, -264, -110]}, "seebeck_coefficient_with_scattering_by_density_of_states_microvolt_per_K": {"300 K": [-420, -227, -65, 42], "600 K": [-511, -314, -127, 19], "900 K": [-578, -380, -187, -21]}, "conductivity_over_relaxation_time_1e18_per_ohm_m_s": {"300 K": [0.029, 0.28, 2.5, 12], "600 K": [0.022, 0.22, 2.0, 10], "900 K": [0.014, 0.14, 1.3, 7.9]}, "fermi_level_above_the_conduction_band_bottom_eV": {"300 K": [-0.08, -0.02, 0.07, 0.26], "600 K": [-0.23, -0.1, 0.03, 0.22], "900 K": [-0.41, -0.23, -0.05, 0.17]}, "conductivity_mass_in_electron_masses": {"300 K": [0.99, 1.0, 1.1, 2.3], "600 K": [1.3, 1.3, 1.4, 2.8], "900 K": [2.0, 2.0, 2.2, 3.6]}, "seebeck_mass_in_electron_masses": {"300 K": [0.88, 0.89, 0.91, 1.0], "600 K": [0.97, 0.97, 1.0, 1.2], "900 K": [1.1, 1.1, 1.2, 1.4]}, "highest_power_factor_over_relaxation_time_1e10_W_per_m_K2_s": {"300 K": 3.4, "600 K": 7.9, "900 K": 11}, "doping_at_that_power_factor_per_cm3": {"300 K": 7e+19, "600 K": 2e+20, "900 K": 4e+20}, "seebeck_coefficient_at_that_power_factor_microvolt_per_K": {"300 K": -138, "600 K": -159, "900 K": -171}, "gap_of_these_bands_eV": 5.58}, "ground_state": {"method": "r²SCAN", "program": "dft", "energy_above_hull_meV_per_atom": 0, "magnetic_order": "none"}, "notes_on_the_results": {"notes": ["The bands are r²SCAN's, corrected by a fit to HSE06's own levels at 28 k-points. Near the edges the fit misses a point that is left out of it by about 4 meV, on average.", "The bands have a gap of 5.58 eV, against a gap of 4.53 eV in r²SCAN with spin–orbit coupling. HSE06 places f bands only roughly, so these results would be unreliable if the narrow f bands of La lay near a band edge, which this calculation doesn't tell.", "Within 0.3 eV of their bottom, the conduction bands have minima at Γ (one valley).", "The remaining notes are on the crystal's structure and ground state.", "Learned potentials relaxed some other structures of this formula and put them higher, and DFT didn't calculate them, so one may still be lower."]}, "run_times": {"this_property": ["r²SCAN+SOC single point with band energies, 6 runs (22 atoms, 3×3×3 k-mesh): from 37 s (bands at 10 k-points) to 74 s (bands at 35 k-points) on 16 vCPUs (AMD EPYC), summing to 4.7 min.", "Gaussian-process model of a hybrid's correction to the bands, 3 runs: 1 to 2 s each on 4 vCPUs (AMD EPYC), summing to 4 s.", "HSE06+SOC single point with band energies, 3 runs (22 atoms, 16 k-points, light settings): from 4.6 min (bands at 7 k-points) to 13 min (bands at 9 k-points) on 32 vCPUs (AMD EPYC), summing to 29 min.", "BoltzTraP2, band interpolation and Boltzmann transport (22 atoms, 27 bands, 37 irreducible k-points): 6 s on 4 vCPUs (AMD EPYC).", "BoltzTraP2, band interpolation and search for valleys (22 atoms, 27 bands, 37 irreducible k-points): 2 s on 4 vCPUs (AMD EPYC).", "Together these used 17 vCPU-hours."]}}